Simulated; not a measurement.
{"fragment": "IrH(CO)4", "formula": "IrC4HO4", "covered_by": "O*, 12 in the cell, or 7.4 a nm²", "face": "Ir(111)", "about": "Part of a network of reactions for the thermal atomic layer deposition of Ir on itself. The slab was cut from the crystal at rev-vdW-DF2's lattice (a = 3.859 Å), and is 11.1 Å thick, with its lowest 67% of atoms held. In rev-vdW-DF2's tests of this slab with Cl, CO and an adatom, a finer k-mesh than the energies' moved an energy of adsorption by up to 0.02 eV (1.0%), a wider cell (where the site was the same) by 0.05 eV (2.3%), and more held layers by 0.06 eV (2.9%), where the percentages are of those energies' mean size.", "method": "Plane-wave PAW DFT in our DFT code. rev-vdW-DF2 made the structures and vibrations, from starts that learned potentials proposed, and r²SCAN+rVV10, optB88-vdW and RPBE are single points on those structures. optB88-vdW is close kin to rev-vdW-DF2, so their agreement shows little. RPBE has no dispersion, so it binds large fragments too weakly, to the slab and to each other. A star marks what is adsorbed. Energies are electronic, with no zero-point energy unless they say so. PET-MAD ran with D3 dispersion. The slab is Ir150, with its lowest 100 atoms held, in a cell of 1.61 nm² by 32.5 Å, with a dipole correction. Its k-mesh is 2×2 shifted for structures and 3×3 shifted for energies, which are extrapolated from a Gaussian smearing of 0.2 eV. Each energy had a search for lower electronic states. rev-vdW-DF2's also tested for a magnet, and the other methods have spin only where it found one. In a bond or a structure the slab's atoms are marked (s) and the layer's (l), and z is from the slab's highest atom under the layer alone. Atoms count as bonded within 1.22 times the sum of their covalent radii plus 0.1 Å, and hollows of different stacking aren't told apart. Wavenumbers are with the slab held still, so by the reduced mass the stretch of a bond to one of its atoms is too low, by up to about half where that atom is much the lighter. The layer is held still too, so the stretch of a heavy atom's bond to one of its light atoms can be several times too low. The layer's copies are spectators, and whatever the equation names is added to them. Every structure has that same count, which stay whole on the slab but are arranged anew, and its energy is taken against the layer alone, as its own search arranged it, which needn't be the lowest way. What is added can squeeze the spectators into the rest of a small cell, which can cost more than on a wide face at this coverage. Only a metal atom that is added, bare or in a complex, may bond to spectators, and not if one of its ligands is their like. Any other bond to one counts as another species, and so as another step. Whether such a layer would form, or last at a process's temperature, isn't tested here.", "the_layer_alone_in_rev-vdW-DF2": {"copies_by_their_bonds": {"O to 3 Ir": 12}}, "known_errors": ["Against 9 binding energies of H, O and small molecules on Ru, Rh and Ir, derived from measurements, the mean absolute error was 0.33 eV (29% of the mean size) in rev-vdW-DF2, 0.49 (43%) in r²SCAN+rVV10, 0.33 (29%) in optB88-vdW and 0.29 (25%) in RPBE. In rev-vdW-DF2, all of them were too strong. RPBE's error is mostly that of NH₃ and two alkanes, which it binds too weakly or not at all. In rev-vdW-DF2, 7 differences between them of over 0.2 eV (0.61 on average) were 25% off, and 100% had the right sign. So rev-vdW-DF2 missed our pass mark (0.2 eV and 25%, with differences under 50% off and 85% right in sign). Trends between faces are barely tested. No measured case had a halogen, a precursor or a large ligand, or was on Mo or a compound.", "In all 26 whole reactions that were checked against tabulated enthalpies (of metal halides, carbonyls and RuO₄), all four methods put the way from the gaseous precursor to the film too far uphill, by a mean 1.6 to 1.9 eV a molecule (47% to 57% of the mean size). Their spread doesn't show this error, and how it's shared among the steps is unknown.", "That check is of clean faces. Among spectators only two values were checked, water's binding among O on Ru and CO's barrier to burning among O on Rh (with 0.44 of a layer, against the measured 0.5), and the mean absolute error was 0.18 eV (20% of the mean size) in rev-vdW-DF2, 0.33 (37%) in r²SCAN+rVV10, 0.18 (21%) in optB88-vdW and 0.27 (30%) in RPBE. These are too few for a pass.", "A lower arrangement may exist. A fragment that is no step's reactant has seldom had such a start.", "Of 161 random states and tops on covered faces, a search twice as long from another seed found one lower by over 0.1 eV for 29 (18%), by 1.12 eV at most, and only a higher one for 25. It found one for 1 of the 2 that had none.", "In 14 random cases with no spin in the narrower cells, VASP's r²SCAN+rVV10 gave the saddles' heights over their two ends within 0.008 eV of this program's on average (1.0% of their mean size), and 0.04 eV at worst."], "search": "The learned potential PET-MAD relaxed 56 starts, and then 32 changes to the lowest. The starts brought the free molecule down onto the layer or into a hole in it, or took its poses from the clean face, so a lower form may lie behind a barrier. Some were set aside, as it broke up (4 starts). Another learned potential relaxed the lowest again. DFT relaxed 4 of the proposed structures.", "reaction": "IrH(CO)4(g) → IrH(CO)4*", "its_energy_eV": {"covered": {"rev-vdW-DF2": -1.89, "r²SCAN+rVV10": -2.47, "optB88-vdW": -1.8, "RPBE": -0.04, "range": "2.43 eV, 157% of their mean size (0.67 eV without RPBE)", "signs": "agree"}}, "entrance": "PET-MAD pressed the molecule through the layer onto the slab and lifted it off in several ways, and DFT relaxed only the highest point of the lowest one or two, with the height of its centre held and springs that keep its bonds from stretching far, which can raise it. A point whose layer then moved by over 0.8 Å is passed over, so the easiest way in may be lower. It lay 2.7 Å from the slab, and at -0.46 eV against the free molecule in rev-vdW-DF2. So no clear barrier over the gas was seen, but the potential may hide one further in.", "in_rev-vdW-DF2": {"bonded": "Ir to 3 Ir; C to 1 Ir (×2); H to 1 Ir", "bonds_to_the_slab_Å": {"Ir1–Ir(s)": [2.79, 2.79, 2.87], "C2–Ir(s)": [1.96], "C6–Ir(s)": [1.96], "H10–Ir(s)": [1.72]}, "own_bonds_Å": {"Ir1–C2": 2.2, "C2–O3": 1.17, "Ir1–C4": 1.9, "C4–O5": 1.15, "Ir1–C6": 2.19, "C6–O7": 1.17, "Ir1–C8": 1.89, "C8–O9": 1.15, "Ir1–H10": 1.84}, "bader_charge_e": -0.04, "bader_charges_e": {"Ir1": 0.58, "C2": 0.85, "O3": -1.05, "C4": 1.03, "O5": -1.05, "C6": 0.85, "O7": -1.05, "C8": 1.0, "O9": -1.06}, "work_function_eV": {"the_layer_alone": 6.26, "with_it": 5.96}, "wavenumbers_cm-1": "34 39 49 72 76 79 92 99 114 209 238 300 365 377 383 386 411 425 435 444 464 492 538 552 1164 1579 1839 1842 2033 2083", "to_the_nearest_spectators_Å": ["C2–O(l) 2.85", "C6–O(l) 2.86", "H10–O(l) 3.08"], "structure_Å": "Ir1 0.00 0.00 2.36; C2 2.09 0.52 1.92; O3 2.92 0.50 2.75; C4 0.00 1.56 3.43; O5 0.00 2.50 4.10; C6 -2.08 0.52 1.93; O7 -2.92 0.51 2.75; C8 0.01 -1.12 3.88; O9 0.01 -1.81 4.79; H10 0.00 -1.69 1.65; Ir(s) 0.00 -1.54 -0.07; Ir(s) -1.42 0.84 0.11; Ir(s) 1.42 0.84 0.11; O(l) 4.12 2.39 1.21; O(l) -4.12 2.39 1.21; O(l) 0.00 -4.74 1.25"}, "notes": ["On the clean face it relaxed to IrH(CO)2* + 2 CO*.", "Some of the clean face's values are from a cell of another width."], "doubts": ["Some of these results are doubtful; see the notes after them."], "notes_on_the_results": {"doubts": ["In rev-vdW-DF2 1 of 4 starts of IrH(CO)4* didn't stay as they were. The lowest of those became IrH(CO)3* + CO*, 0.27 eV below the given state, which may be short-lived."]}, "run_times": ["a search for a fragment's layers with the learned potential PET-MAD (179 atoms): 2,130 s on 16 vCPUs (AMD EPYC).", "anneals by molecular dynamics, and relaxations with a learned potential, and not DFT (162 atoms): 146 s on one shared H100.", "relaxations with a learned potential, and not DFT, 2 runs (162 to 172 atoms): 1 to 2 s each on one shared H100.", "rev-vdW-DF2 relaxation of a slab in our DFT code, 8 runs (162 to 172 atoms): 179 to 2,070 s each on 16 vCPUs (AMD EPYC, Intel Xeon).", "a run of our DFT code that needed more memory, 4 runs (162 to 172 atoms): 199 to 428 s each on 16 vCPUs (AMD EPYC, Intel Xeon).", "rev-vdW-DF2 single point on a slab in our DFT code, with a search for lower electronic states, 4 runs (162 to 172 atoms): 723 to 936 s each on 32 vCPUs (AMD EPYC, Intel Xeon).", "a search for a fragment's poses with the learned potential PET-MAD (160 atoms): 3,654 s on 16 vCPUs (AMD EPYC).", "a search for a fragment's poses among spectators with the learned potential PET-MAD (172 atoms): 1,359 s on 16 vCPUs (AMD EPYC).", "r²SCAN+rVV10 single point on a slab in our DFT code, with a search for lower electronic states, 3 runs (162 to 172 atoms): 707 to 1,200 s each on 16 vCPUs (AMD EPYC, Intel Xeon).", "optB88-vdW single point on a slab in our DFT code, with a search for lower electronic states, 3 runs (162 to 172 atoms): 267 to 294 s each on 16 vCPUs (AMD EPYC).", "RPBE single point on a slab in our DFT code, with a search for lower electronic states, 3 runs (162 to 172 atoms): 201 to 515 s each on 16 vCPUs (AMD EPYC, Intel Xeon).", "rev-vdW-DF2 single point on a slab in our DFT code, with a search for lower electronic states (162 atoms): 91 s on 16 vCPUs (AMD EPYC).", "rev-vdW-DF2 force constants of an adsorbate by finite differences in our DFT code, 2 runs (172 atoms): 1,987 to 2,852 s each on 16 vCPUs (AMD EPYC, Intel Xeon).", "rev-vdW-DF2 relaxation with a molecule's height held in our DFT code, with the learned potential PET-MAD choosing the steps, 2 runs (172 atoms): 921 to 1,856 s each on 16 vCPUs (AMD EPYC, Intel Xeon)."]}